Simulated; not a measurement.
{"formula": "BiAs", "space_group": "R3m", "property": "electric field gradients and quadrupole couplings", "method": {"name": "r²SCAN+rVV10", "program": "dft", "known_error": "These runs use's own PAW data, which differ from the ground state's."}, "notes": ["Spin–orbit coupling is left out, which can move the gradients at and beside Bi. In our tests it moved some heavy elements' by next to nothing, and Bi's in Bi₂Se₃ by over half."], "caution": "Some of these results are doubtful; see the notes after them.", "structure": {"cell": {"a": 4.183, "c": 11.031}, "sites": [["Bi", "3a", 0, 0, 0], ["As", "3a", 0, 0, 0.4645]], "relaxed_in": "r²SCAN+rVV10", "starting_structure": "a calculated one, made by putting other elements into a structure from the Materials Project or the Crystallography Open Database and relaxing it with the learned potential PET-OMat"}, "values": {"sites": {"Bi": {"Vzz_1e21_V_per_m2": -8.94, "asymmetry": 0.0, "Vzz_axis": "along c", "isotope": "209Bi", "quadrupole_coupling_size_MHz": 91.2, "highest_NQR_line_MHz": 15.2}, "As": {"Vzz_1e21_V_per_m2": -2.81, "asymmetry": 0.0, "isotope": "75As", "quadrupole_coupling_size_MHz": 21.1, "highest_NQR_line_MHz": 10.6}}}, "ground_state": {"method": "r²SCAN+rVV10", "program": "dft", "energy_above_hull_meV_per_atom": 0, "magnetic_order": "none"}, "notes_on_the_results": {"notes": ["The gradients are for atoms at rest. Vzz is the tensor's principal value of largest size. A coupling is the size of eQVzz/h, for the isotope's tabulated quadrupole moment Q (Stone, IAEA, INDC(NDS)-0833, 2021, and for Bi arXiv:2503.19488).", "By Löwdin's projections in the DFT code, Bi's p orbital along the axis of Vzz holds 0.94 electrons, and the two across it 0.88 each on average. These counts move charge from anions to cations, so they compare only between sites with like neighbours, and to about 0.03 electron. In our tests an imbalance of under 0.2 electron followed the gradient poorly.", "At As, a coarser mesh of k-points may change the gradient by up to a quarter, or by 0.04 × 10²¹ V/m² where it is small.", "The remaining notes are on the crystal's structure and ground state.", "The ground state's bands, in r²SCAN+rVV10, touch or overlap only slightly, and that functional can close a real gap."]}, "run_times": {"this_property": ["r²SCAN+rVV10 single point with electric field gradients (2 atoms, 27×27×27 k-mesh): 2.6 min on 4 vCPUs (Intel Xeon).", "r²SCAN+rVV10 single point with electric field gradients on a coarser k-mesh as a check (2 atoms, 20×20×20 k-mesh): 82 s on 4 vCPUs (Intel Xeon).", "r²SCAN+rVV10 single point (2 atoms, 9×9×9 k-mesh): 7 s on 4 vCPUs (AMD EPYC).", "Together these used 16 vCPU-minutes."]}}